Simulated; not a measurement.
{"formula": "NaBaTbBr6", "space_group": "P-31c", "property": "pair of antisites", "of": {"defect": "two of Ba, Na and Tb on each other's sites", "charge": 0}, "method": {"name": "r²SCAN+rVV10 supercell, relaxed in a fixed cell", "program": "our DFT code", "known_error": "It wasn't checked against measurement; in our tests larger cells changed it by up to 0.52 eV, and may change it by more where the two atoms aren't neighbours or leave their sites."}, "notes": ["Only the neutral defect was calculated, though in a crystal with a gap a charged one may cost less.", "The remaining notes are on the crystal's structure and ground state.", "Tb is calculated as trivalent, with its 4f electrons held in the core, so their moment and levels are left out. Its PAW file is pslibrary's, regenerated with an added f projector that was set by agreement with VASP.", "The gap in r²SCAN+rVV10 is usually too narrow, but the 4f levels that are left out, above all Pr's and Tb's, can really lie inside a wide gap, and make the real one narrower still."], "caution": "Some of these results are doubtful; see the notes after them.", "values": {"energy_to_exchange_two_nearby_atoms_eV": null}, "structure": {"cell": {"a": 7.362, "c": 13.596}, "sites": [["Na", "2c", "1/3", "2/3", 0.25], ["Ba", "2b", 0, 0, 0], ["Tb", "2d", "2/3", "1/3", 0.25], ["Br", "12i", 0.0112, 0.3684, 0.6308]], "relaxed_in": "r²SCAN+rVV10", "starting_structure": "a calculated one from the Alexandria database"}, "ground_state": {"method": "r²SCAN+rVV10", "program": "our DFT code", "energy_above_hull_meV_per_atom": 46, "magnetic_order_without_4f_moments": "none"}, "notes_on_the_results": {"notes": ["Its energy isn't settled. Of the 56 atoms over 5.0 Å away, it moves 20 by more than the 0.5 Å that is allowed. The largest such move is Br's 0.85 Å, so the supercell may be too small for it, or the crystal unstable. In a supercell of 72 atoms that repeats every 13.6 Å, the calculation gave 0.34 eV for the exchange of Ba–Na (5.44 Å). A lone swap's energy in this crystal may be very different, so nothing here counts as a value. A learned potential (PET-OMat) gave DFT its first guess."]}, "run_times": {"this_property": ["The learned potential PET-OMat, relaxations of a supercell with an antisite pair (72 atoms, 3 defect positions): 96 s on 16 vCPUs (AMD EPYC).", "Our DFT code, r²SCAN+rVV10 relaxation in a fixed cell, 4 runs (72 atoms, 3 k-points): from 50 s (12 steps) to 79 s (9 steps) on 16 vCPUs, summing to 4.3 min.", "Our DFT code, r²SCAN+rVV10 single point, 8 runs (72 atoms): from 32 s to 89 s (both of those: 3 k-points, spin-polarised) on 16 vCPUs, summing to 6.9 min.", "Our DFT code, r²SCAN+rVV10 single point, 2 runs (18 atoms): 11 s (12 k-points) and 15 s (32 k-points) on 4 vCPUs (Intel Xeon).", "Together these used 3.4 vCPU-hours.", "Its runs, timed or not, include those on the perfect crystal."]}}